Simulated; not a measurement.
{"formula": "ScHf2Cu4Ge4", "space_group": "Immm", "property": "relaxed structure and formation energy", "method": {"name": "r²SCAN", "program": "dft", "known_error": "On alloys and other crystals with few anions or none in our tests, it missed measured formation enthalpies by 0.05 eV per atom and volumes by 1.5% on average. Its competing phases and elements may have used any of our builds. Put on one zero, their energies agreed within 0.13 meV per atom in nine of ten, but about one magnetic run in fifty ended in another state."}, "notes": ["A learned potential took the relaxation's first steps, and DFT finished it. No distortion of lower symmetry was looked for, except any that an order of spins or orbitals brings, so the crystal may be unstable against one.", "The values with spin–orbit coupling rest on a further run, with no atom moved. All the others leave it out.", "The hull is built from a list of measured and predicted phases of these elements, in the same method. Most of those were relaxed by a learned potential and then loosely by DFT, which in a few left the potential's cell as it was.", "In our tests the cohesive energies of 22 transition metals missed by 0.4 eV per atom on average, and a compound carries its elements' errors in proportion.", "The states at the Fermi level are averaged over about 0.1 eV.", "A label such as Ge1 counts that element's sites, in the structure's order.", "The formation energy is relative to hcp Sc (ferromagnetic in r²SCAN, unlike the real metal; the moments lower that metal by about 40 meV per Sc atom), hcp Hf, fcc Cu and diamond Ge.", "Our list of phases has no other structure of this formula, so none was compared."], "structure": {"cell": {"a": 3.969, "b": 6.525, "c": 13.187}, "sites": [["Sc", "2a", 0, 0, 0], ["Hf", "4j", 0.5, 0, 0.3761], ["Cu", "8l", 0, 0.3056, 0.3273], ["Ge", "4h", 0, 0.1985, 0.5], ["Ge", "4i", 0, 0, 0.2161]], "relaxed_in": "r²SCAN", "before_relaxation": {"source": "a calculated one from the Open Quantum Materials Database", "space_group": "Immm", "cell": {"a": 3.986, "b": 6.566, "c": 13.251}, "sites": [["Sc", "2a", 0, 0, 0], ["Hf", "4j", 0.5, 0, 0.3769], ["Cu", "8l", 0, 0.305, 0.3272], ["Ge", "4h", 0, 0.1988, 0.5], ["Ge", "4i", 0, 0, 0.216]]}}, "values": {"formation_energy_eV_per_atom": -0.481, "energy_above_hull_meV_per_atom": 24, "cohesive_energy_eV_per_atom": 4.83, "band_gap_eV": 0.0, "states_at_fermi_level_per_eV_per_atom": 0.3, "unenhanced_sommerfeld_coefficient_mJ_per_K2_per_mol_of_atoms": 0.7, "density_g_per_cm3": 9.2, "volume_Å3_per_atom": 15.53, "magnetic_order": "none", "formation_energy_with_spin_orbit_eV_per_atom": -0.479, "band_gap_with_spin_orbit_eV": 0.0, "states_at_fermi_level_with_spin_orbit_per_eV_per_atom": 0.3, "dimensions_of_bonding": 3, "is_polar": false, "nearest_neighbours_Å": {"Cu–Ge": 2.38, "Sc–Ge": 2.79, "Hf–Ge": 2.88}, "neighbours": {"Sc": "6 Ge (4 at 2.79 and 2 at 2.85 Å), 8 Cu at 3.28 Å and 4 Hf at 3.65 Å", "Hf": "6 Ge (4 at 2.88 and 2 at 2.90 Å), 6 Cu (4 at 2.89 and 2 at 2.97 Å), 1 Hf at 3.27 Å and 2 Sc at 3.65 Å [2 more Ge at 3.48 Å]", "Cu": "4 Ge (1 at 2.38, 2 at 2.42 and 1 at 2.48 Å), 3 Cu (1 at 2.54 and 2 at 2.94 Å), 3 Hf (2 at 2.89 and 1 at 2.97 Å) and 2 Sc at 3.28 Å", "Ge1": "2 Cu at 2.38 Å, 1 Ge at 2.59 Å, 2 Sc at 2.79 Å and 4 Hf at 2.88 Å", "Ge2": "6 Cu (4 at 2.42 and 2 at 2.48 Å), 1 Sc at 2.85 Å and 2 Hf at 2.90 Å"}, "shortest_distances_of_other_pairs_Å": {"Sc–Sc": 3.97}, "lowest_mixture_of_other_formulas": [{"formula": "HfCuGe", "space_group": "I4/mmm", "share_of_atoms": 0.364, "formation_energy_eV_per_atom": -0.549, "structure_is_from": "the Materials Project"}, {"formula": "Sc3Cu4Ge4", "space_group": "Immm", "share_of_atoms": 0.333, "formation_energy_eV_per_atom": -0.614, "structure_is_from": "the Materials Project"}, {"formula": "HfCuGe2", "space_group": "P4/nmm", "share_of_atoms": 0.242, "formation_energy_eV_per_atom": -0.414, "structure_is_from": "the Materials Project"}, {"formula": "Cu", "share_of_atoms": 0.061}], "energy_above_that_mixture_meV_per_atom": 24}, "notes_on_the_results": {"notes": ["No lower state came from starting with parallel or opposed spins."]}, "run_times": {"relaxation_and_ground_state": ["The learned potential PET-MAD, first guess at the structure, which DFT may not use (11 atoms): 9 s on 4 vCPUs (AMD EPYC).", "r²SCAN single point, 8 runs (11 atoms): from 15 s (192 k-points, light settings) to 34 s (540 k-points) on 4 vCPUs, summing to 2.9 min.", "r²SCAN single point, 4 runs (22 atoms, spin-polarised, light settings): from 18 s (96 k-points) to 26 s (144 k-points) on 16 vCPUs (AMD EPYC), summing to 84 s.", "r²SCAN relaxation, 2 runs (11 atoms): 14 s (240 k-points, 5 steps) and 14 s (540 k-points, 3 steps) on 16 vCPUs (AMD EPYC).", "r²SCAN single point with band energies (11 atoms, 240 k-points, bands at 210 k-points): 18 s on 16 vCPUs (AMD EPYC).", "r²SCAN single point with density of states (11 atoms, 135 k-points, 1,080-point k-mesh for the density of states): 11 s on 16 vCPUs (AMD EPYC).", "r²SCAN+SOC single point with density of states (11 atoms, 135 k-points, 1,080-point k-mesh for the density of states): 46 s on 16 vCPUs (AMD EPYC).", "Together these used 62 vCPU-minutes."]}}